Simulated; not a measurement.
{"formula": "Ba2PdO3", "space_group": "Immm", "property": "point defect", "of": {"defect": "O vacancy", "site": ["O", "2d", 0.5, 0, 0.5]}, "method": {"name": "HSE06 supercell at one k-point, with the atoms held where r²SCAN left them after a search in PBEsol, and corrected for its size", "program": "VASP 6.6.1, with our DFT code for the band gap and the permittivities, and pydefect 0.10.1 for the correction", "known_error": "Seven anion vacancies' levels were 0.5 eV from measured ones on average."}, "notes": ["VASP then ran HSE06 on one of the defect's structures and on the perfect cell, with the atoms held. Those are the states that were stable in r²SCAN or might become so, and the hybrid hasn't tested any other charge. The valence-band top is the perfect cell's highest level, moved by r²SCAN's step from its k-point to the true top, and the gap of 1.7 eV is HSE06's by our DFT code."], "caution": "Some of these results are doubtful; see the notes after them.", "values": {"host_band_gap_eV": 1.68, "stable_charges": [0], "further_charges_may_be_stable": true, "transition_levels": []}, "structure": {"cell": {"a": 3.847, "b": 4.102, "c": 13.313}, "sites": [["Ba", "4i", 0, 0, 0.3546], ["Pd", "2a", 0, 0, 0], ["O", "2d", 0.5, 0, 0.5], ["O", "4i", 0, 0, 0.1546]], "relaxed_in": "r²SCAN", "starting_structure": "a measured one from the Crystallography Open Database"}, "ground_state": {"method": "r²SCAN", "program": "our DFT code", "energy_above_hull_meV_per_atom": 0, "magnetic_order": "none"}, "notes_on_the_results": {"notes": ["The perfect crystal gains by a distortion that a defect or a carrier set off in another calculation, so it is probably unstable at 0 K, and these numbers are for the undistorted form.", "Charges from +2 to 0 were calculated, in a supercell of 54 atoms whose images lie 10.7 Å apart. There, at one mean-value k-point, away from Γ, VASP relaxed seven defect structures with PBEsol, and then, with r²SCAN, the best at each charge that the defect held. A relaxation stops, often at its first step in the second functional, once it is predicted to gain under 4 meV more in the first or 8 meV in the second, and that gain is counted. One that runs out of steps may have up to 50 meV left. The size correction (after Kumagai and Oba) uses a static permittivity taken as 16 to 33 by axis. In our DFT code's perturbation theory with r²SCAN a polar vibration is too near zero in frequency to fix the permittivity, and that vibration is taken as real and very soft. Of two sites it is on the one that is lowest at a charge of +2, by 0.64 eV in PBEsol. Its other charges were started only there, and on another site its levels may differ.", "The defect is neutral at every Fermi level, with no level found in the gap. No positive state was found to be stable in the gap. No negative state was found to be stable in the gap.", "Counting from the valence-band top, the study from r²SCAN's energies, in the same gap, has no level in the gap.", "At a charge of 0, its 2 nearest Pd (at first 2.05 Å away) move about 0.2 Å inwards.", "No run was made at a negative charge, since the search stops where PBEsol shows no level of the defect's own for more electrons, so such a state isn't ruled out.", "The remaining notes are on the crystal's structure and ground state.", "In r²SCAN, a gap as narrow as this crystal's is often half the real one, or less."]}, "run_times": {"this_property": ["Our DFT code, r²SCAN single point (6 atoms, 120 k-points): 6 s on 4 vCPUs (AMD EPYC).", "Our DFT code, HSE06 single point with band energies (6 atoms, 147 k-points, bands at 4 k-points): 50 s on 16 vCPUs (AMD EPYC).", "Our DFT code, r²SCAN single point with band energies (6 atoms, 243 k-points, bands at 4 k-points): 10 s on 4 vCPUs (AMD EPYC).", "Our DFT code, r²SCAN DFPT Γ-point phonons, permittivity and Born charges with their ground state (6 atoms, 240 k-points, 960-point k-mesh for the density and further k-points of its own for the field's response): 62 s on 16 vCPUs (AMD EPYC).", "Our DFT code, r²SCAN DFPT Γ-point phonons with their ground state (6 atoms, 972 k-points): 47 s on 16 vCPUs (AMD EPYC).", "pydefect, finite-size charge corrections, 4 runs: 2 to 3 s each on 4 vCPUs, summing to 10 s.", "Its runs, timed or not, include those on the perfect crystal, and the semilocal search for the defect's structures."]}}